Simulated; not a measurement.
{"formula": "Y6P3SeS2", "space_group": "C2/m", "property": "plasma frequency and Fermi velocity", "method": {"name": "r²SCAN", "program": "The DFT code and BoltzTraP2 26.3.1", "known_error": "In our tests on 28 metals, its plasma frequencies missed the measured ones by 13% in the median and were mostly too high, most of all in the magnets Fe and FeSn, at 1.7 and 2.6 times the measured."}, "notes": ["BoltzTraP2 interpolated the bands from 12178 irreducible k-points. The sums over the Fermi surface are at 300 K, without spin–orbit coupling. The plasma frequency is Drude's, unscreened. All electrons are taken to have one mean free path λ, which isn't calculated. Correlations that make electrons heavier are left out."], "structure": {"cell": {"a": 17.441, "b": 3.985, "c": 8.006, "beta": 103.58}, "sites": [["Y", "4i", 0.1648, 0, 0.0884], ["Y", "4i", 0.1716, 0, 0.5791], ["Y", "4i", 0.4983, 0, 0.763], ["P", "2a", 0, 0, 0], ["P", "4i", 0.3341, 0, 0.6675], ["Se", "2c", 0, 0, 0.5], ["S", "4i", 0.3328, 0, 0.1664]], "relaxed_in": "r²SCAN", "starting_structure": "a calculated one from the Alexandria database"}, "values": {"plasma_frequency_eV": 4.58, "rms_fermi_velocity_1e5_m_per_s": 7.58, "resistivity_times_mean_free_path_1e-16_ohm_m2": 18.6, "lowest_plasma_frequency_eV": 4.13, "highest_plasma_frequency_eV": 4.9, "resistivity_times_mean_free_path_along_best_axis_1e-16_ohm_m2": 16.8, "resistivity_times_mean_free_path_along_worst_axis_1e-16_ohm_m2": 21.7}, "ground_state": {"method": "r²SCAN", "program": "dft", "energy_above_hull_meV_per_atom": 4, "magnetic_order": "none"}, "notes_on_the_results": {"notes": ["The plasma frequency is 4.90 eV at 17° from the normal to the bc plane, 4.67 along b and 4.13 at 17° from c, with a root mean square of 4.58. On their own k-mesh, these sums have 0.31 states per eV and atom at the Fermi level.", "The resistivity times λ is 16.8 × 10⁻¹⁶ Ω m² at 19° from the normal to the bc plane, 17.9 along b and 21.7 at 19° from c, with a harmonic mean of 18.6."]}, "run_times": {"this_property": ["r²SCAN single point with band energies, 19 runs (12 atoms, 200 k-points): from 11 s (bands at 86 k-points) to 51 s (bands at 1,740 k-points) on 16 vCPUs (AMD EPYC), summing to 11 min.", "BoltzTraP2, band interpolation and Boltzmann transport, 4 runs (12 atoms, 5 bands): from 8 s (614 irreducible k-points) to 17 s (1,513 irreducible k-points) on 4 vCPUs (AMD EPYC), summing to 43 s.", "BoltzTraP2, band interpolation and Boltzmann transport, 2 runs (12 atoms, 5 bands): 54 s (4,521 irreducible k-points) and 9.2 min (12,178 irreducible k-points) on 32 vCPUs (AMD EPYC).", "Together these used 8.4 vCPU-hours."]}}